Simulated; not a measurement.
{"formula": "Sr2Cu4BiAs3", "space_group": "P-4m2", "property": "plasma frequency and Fermi velocity", "method": {"name": "r²SCAN", "program": "The DFT code and BoltzTraP2 26.3.1", "known_error": "In our tests on 28 metals, its plasma frequencies missed the measured ones by 13% in the median and were mostly too high, most of all in the magnets Fe and FeSn, at 1.7 and 2.6 times the measured."}, "notes": ["BoltzTraP2 interpolated the bands from 252 irreducible k-points. The sums over the Fermi surface are at 300 K, without spin–orbit coupling. The plasma frequency is Drude's, unscreened. All electrons are taken to have one mean free path λ, which isn't calculated. Correlations that make electrons heavier are left out."], "structure": {"cell": {"a": 4.371, "c": 10.5}, "sites": [["Sr", "2g", 0, 0.5, 0.2281], ["Cu", "1a", 0, 0, 0], ["Cu", "1b", 0.5, 0.5, 0], ["Cu", "2g", 0, 0.5, 0.6483], ["Bi", "1c", 0.5, 0.5, 0.5], ["As", "1d", 0, 0, 0.5], ["As", "2g", 0, 0.5, 0.8752]], "relaxed_in": "r²SCAN", "starting_structure": "a calculated one from the Alexandria database"}, "values": {"plasma_frequency_eV": 4.39, "rms_fermi_velocity_1e5_m_per_s": 7.61, "resistivity_times_mean_free_path_1e-16_ohm_m2": 20.9, "lowest_plasma_frequency_eV": 1.43, "highest_plasma_frequency_eV": 5.28, "resistivity_times_mean_free_path_along_best_axis_1e-16_ohm_m2": 14.7, "resistivity_times_mean_free_path_along_worst_axis_1e-16_ohm_m2": 138}, "ground_state": {"method": "r²SCAN", "program": "dft", "energy_above_hull_meV_per_atom": 65, "magnetic_order": "none"}, "notes_on_the_results": {"notes": ["The plasma frequency is 5.28 eV in the ab plane and 1.43 along c, with a root mean square of 4.39. On their own k-mesh, these sums have 0.25 states per eV and atom at the Fermi level.", "The resistivity times λ is 14.7 × 10⁻¹⁶ Ω m² in the ab plane and 138 along c, with a harmonic mean of 20.9."]}, "run_times": {"this_property": ["r²SCAN single point with band energies (10 atoms, 256 k-points, bands at 50 k-points): 49 s on 4 vCPUs (Intel Xeon).", "r²SCAN single point with band energies, 4 runs (10 atoms, 256 k-points): from 16 s (bands at 115 k-points) to 34 s (bands at 320 k-points) on 16 vCPUs (AMD EPYC), summing to 1.7 min.", "BoltzTraP2, band interpolation and Boltzmann transport, 3 runs (10 atoms, 6 bands): from 6 s (50 irreducible k-points) to 7 s (252 irreducible k-points) on 4 vCPUs (Intel Xeon), summing to 19 s.", "Together these used 32 vCPU-minutes."]}}